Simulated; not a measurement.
{"formula": "SmMo2SbO9", "space_group": "C2/c", "property": "effective masses", "method": {"name": "r²SCAN without spin–orbit coupling or phonons, as the bare bands' conductivity masses, averaged over each edge's carriers at 300 K", "program": "Our DFT code and BoltzTraP2 26.3.1"}, "notes": ["A carrier's mass is the harmonic mean over directions.", "The distance to the next band is the least at one k-point, among the states within 0.1 eV of the edge.", "A density-of-states mass gives the effective density of states at 300 K, and can lie under the conductivity mass where a band isn't parabolic.", "Real 4f levels, which are left out, can lie within the gap, and then take the place of a band edge.", "Coordinates of k are in the reciprocal axes of the conventional cell.", "The remaining notes are on the crystal's structure and ground state.", "Sm is calculated as trivalent, with its 4f electrons held in the core, so their moment and levels are left out. Its PAW file is pslibrary's, regenerated with an added f projector that was set by agreement with VASP.", "Sm's empty 4f level may really lie below the conduction band, and narrow the gap.", "The gap in r²SCAN is usually too narrow, unless a real 4f level lies inside it.", "The ground state's values with spin–orbit coupling are our DFT code's without it, plus the changes that VASP finds in r²SCAN, since our DFT code can't add it with our PAW files that hold 4f electrons in the core."], "caution": "Some of these results are doubtful; see the notes after them.", "structure": {"cell": {"a": 13.029, "b": 14.312, "c": 10.843, "beta": 123.77}, "sites": [["Sm", "4e", 0, 0.1249, 0.25], ["Sm", "4e", 0, 0.6729, 0.25], ["Mo", "8f", 0.1541, 0.1058, 0.0274], ["Mo", "8f", 0.247, 0.1877, 0.6969], ["Sb", "8f", 0.1347, 0.4843, 0.536], ["O", "8f", 0.0183, 0.4426, 0.6001], ["O", "8f", 0.0798, 0.0159, 0.9001], ["O", "8f", 0.0846, 0.2122, 0.9385], ["O", "8f", 0.1208, 0.262, 0.277], ["O", "8f", 0.1385, 0.0869, 0.1771], ["O", "8f", 0.1411, 0.1632, 0.5094], ["O", "8f", 0.18, 0.2672, 0.7556], ["O", "8f", 0.189, 0.4084, 0.9254], ["O", "8f", 0.2089, 0.4211, 0.1985]], "relaxed_in": "r²SCAN", "starting_structure": "a calculated one from the Materials Project"}, "values": {"electron_mass_mₑ": 2.9, "electron_masses_by_direction_mₑ": {"at 5° from [10−1]": 2.2, "at 8° from [101]": 3.3, "along b": 3.7}, "electron_density_of_states_mass_mₑ": 3.4, "effective_density_of_conduction_states_at_300_K_per_cm3": 1.6e+20, "conduction_bottom_at": "near k = (0.42, 0, 0.12)", "distance_to_the_next_conduction_band_eV": 0.0, "hole_mass_mₑ": 12, "hole_masses_by_direction_mₑ": {"at 6° from [10−1]": 6.1, "at 7° from [101]": 18, "along b": 44}, "hole_density_of_states_mass_mₑ": 7.6, "effective_density_of_valence_states_at_300_K_per_cm3": 5.3e+20, "valence_top_at": "Γ", "distance_to_the_next_valence_band_eV": 0.0}, "ground_state": {"method": "r²SCAN", "program": "our DFT code", "energy_above_hull_meV_per_atom": 0, "magnetic_order_without_4f_moments": "none"}, "notes_on_the_results": {"on_the_method": {"known_error": "We have no test on bands as narrow as its holes', whose masses depend strongly on the functional, and whose real carriers often hop as small polarons."}}, "run_times": {"this_property": ["Our DFT code, r²SCAN single point with band energies, 6 runs (52 atoms, 18 k-points): from 11 s (bands at 1 k-point) to 2.3 min (bands at 320 k-points) on 16 vCPUs (AMD EPYC), summing to 8.5 min.", "BoltzTraP2, band interpolation and Boltzmann transport (52 atoms, 13 bands, 326 irreducible k-points): 4 s on 4 vCPUs (AMD EPYC).", "Together these used 2.3 vCPU-hours."]}}